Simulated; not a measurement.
{"formula": "Mg2SeS", "space_group": "R-3m", "property": "surface energy and band edges", "of": {"face": "(1 0 -1 1)", "termination": "half a plane of Se, with Mg at 0.79 Å beneath it as cut"}, "method": {"name": "r²SCAN on a slab, with HSE06 for the band edges that are marked so", "program": "dft", "known_error": "In our tests on ten faces, ionisation energies were on average 0.4 eV off in HSE06 and 0.8 in r²SCAN, and up to 1.1 and 1.7 too low (MgO), and seven faces' affinities 0.3 and 0.4 eV off on average, and up to 0.9 and 1.2; the surface energy is untested."}, "notes": ["The cut leaves half of one plane on each side, and a face that ends in a whole plane can have very different values.", "The cut breaks 12.7 Mg–Se (2.70 Å) and 8.5 Mg–S (2.64 Å) bonds per nm², for the two new faces together.", "The slab is bare and stoichiometric. A learned potential (PET-OMat) chose its cut and starting positions, from which r²SCAN relaxed it, with its middle held. A reconstruction may have been missed.", "The remaining notes are on the crystal's structure and ground state.", "The gap in r²SCAN is typically 20 to 30% too narrow, by our tests."], "structure": {"cell": {"a": 3.775, "c": 18.497}, "sites": [["Mg", "6c", 0, 0, 0.2469], ["Se", "3a", 0, 0, 0], ["S", "3b", 0, 0, 0.5]], "relaxed_in": "r²SCAN", "starting_structure": "a calculated one from the Alexandria database", "slab": {"atoms": 56, "thickness_A": 22.5, "surface_cell": {"a": 6.54, "b": 7.55, "gamma": 73.2}}}, "values": {"surface_energy_J_per_m2": 0.68, "ionisation_energy_eV": 5.93, "electron_affinity_eV": 3.27, "ionisation_energy_hse06_eV": 6.18, "electron_affinity_hse06_eV": 3.29, "gap_at_face_eV": 2.66, "tensile_surface_stress_averaged_over_directions_N_per_m": 0.7, "outer_atoms_move_out_from_slab_middle_A": {"Se": 0.34}}, "ground_state": {"method": "r²SCAN", "program": "dft", "energy_above_hull_meV_per_atom": 19, "magnetic_order": "none"}, "notes_on_the_results": {"notes": ["Another cut of this face gives 0.75 J/m²."]}, "run_times": {"this_property": ["The learned potential PET-OMat, first guess at the structure, which DFT may not use (4 atoms): 8 s on 4 vCPUs (AMD EPYC).", "The learned potential PET-OMat, screening and relaxations of candidate slabs, 3 runs (at most 128 atoms): from 27 s (1 face) to 1.7 min (13 faces) on 16 vCPUs (Intel Xeon), summing to 2.7 min.", "r²SCAN relaxation in a fixed cell, 10 runs (cell with vacuum, 4 steps): from 11 s (24 atoms, 15 k-points) to 52 s (80 atoms, 6 k-points) on 16 vCPUs (AMD EPYC), summing to 5.0 min.", "r²SCAN single point, 7 runs: from 6 s (4 atoms, 162 k-points) to 32 s (40 atoms, 4 k-points, cell with vacuum) on 4 vCPUs (AMD EPYC), summing to 2.1 min.", "r²SCAN single point, 11 runs (cell with vacuum): from 11 s (32 atoms, 18 k-points) to 40 s (80 atoms, 9 k-points) on 16 vCPUs (AMD EPYC), summing to 4.8 min.", "r²SCAN single point with band energies, 5 runs (cell with vacuum): from 30 s (32 atoms, 18 k-points, bands at 26 k-points) to 1.7 min (80 atoms, 9 k-points, bands at 17 k-points) on 16 vCPUs (AMD EPYC), summing to 5.7 min.", "r²SCAN single point with band energies (4 atoms, 108 k-points, bands at 1 k-point): 5 s on 4 vCPUs (AMD EPYC).", "HSE06 single point, 6 runs: from 4 s (4 atoms, 108 k-points) to 2.0 min (56 atoms, 4 k-points, cell with vacuum) on 16 vCPUs (AMD EPYC), summing to 5.5 min.", "Together these used 6.5 vCPU-hours.", "These runs were for 5 cuts of its faces together."]}}